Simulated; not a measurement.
{"fragment": "P", "formula": "P", "face": "NiAl(100)", "about": "Part of a network of reactions for the thermal atomic layer deposition of NiAl on itself. The slab was cut from the crystal at rev-vdW-DF2's lattice (a = 2.881 Å), and is 8.6 Å thick, with its lowest 57% of atoms held and Al outermost. In rev-vdW-DF2 its surface energy is 26% above that of the lowest face that was tried, (110), at chemical potentials midway between those of the film's equilibria with its two neighbouring solids. In rev-vdW-DF2's tests of this slab with Cl, CO and an adatom, a finer k-mesh than the energies' moved an energy of adsorption by up to 0.02 eV (1.4%), a wider cell (where the site was the same) by 0.007 eV (0.4%), and more held layers by 0.03 eV (1.9%), where the percentages are of those energies' mean size.", "method": "Plane-wave PAW DFT. rev-vdW-DF2 made the structures and vibrations, from starts that learned potentials proposed, and r²SCAN+rVV10, optB88-vdW and RPBE are single points on those structures. optB88-vdW is close kin to rev-vdW-DF2, so their agreement shows little, and RPBE has no dispersion, so it binds large fragments too weakly. A star marks what is adsorbed. Each fragment is alone in its cell on a clean face, where a film that grows is crowded and rough. Energies are electronic, with no zero-point energy unless they say so. The slab is Al48Ni36, with its lowest 48 atoms held, in a cell of 1.00 nm² by 22.5 Å, with a dipole correction. Its k-mesh is 2×2 shifted for structures and 3×3 shifted for energies, which are extrapolated from a Gaussian smearing of 0.2 eV. Each energy had a search for lower electronic states. rev-vdW-DF2's also tested for a magnet, and the other methods have spin only where it found one. Free molecules and solids were relaxed in rev-vdW-DF2 too, in cells and meshes of their own, and each method has one cutoff for them and the slab. Atoms count as bonded within 1.22 times the sum of their covalent radii plus 0.1 Å, and hollows of different stacking aren't told apart. Wavenumbers are with the slab held still, so by the reduced mass the stretch of a bond to one of its atoms is too low, by up to about half where that atom is much the lighter.", "search": "The learned potential PET-MAD relaxed 32 starts, which were made by docking it at random sites. Another learned potential relaxed 48 more starts. DFT relaxed 1 of the proposed structures.", "known_errors": ["Against 9 binding energies of H, O and small molecules on Ru, Rh and Ir, derived from measurements, the mean absolute error was 0.33 eV (29% of the mean size) in rev-vdW-DF2, 0.49 (43%) in r²SCAN+rVV10, 0.33 (29%) in optB88-vdW and 0.29 (25%) in RPBE. In rev-vdW-DF2, all of them were too strong. RPBE's error is mostly that of NH₃ and two alkanes, which it binds too weakly or not at all. In rev-vdW-DF2, 7 differences between them of over 0.2 eV (0.61 on average) were 25% off, and 100% had the right sign. So rev-vdW-DF2 missed our pass mark (0.2 eV and 25%, with differences under 50% off and 85% right in sign). Trends between faces are barely tested. No measured case had a halogen, a precursor or a large ligand, or was on Mo or a compound.", "No measured case had B, Si, P, a bare cluster or a C–C scission, and the error in an energy of formation grows with each atom.", "A random 75 early fragments were searched again, about three times as hard and from another seed. In rev-vdW-DF2 that found a state over 0.1 eV lower (3% of a mean formation energy) in 6 of them, by at most 0.8 eV. The larger ones among them had had about 50 to 65 starts on PET-MAD, where later ones have 112."], "formation_energy_eV": {"reaction": "PH3(g) → P* + 1.5 H2(g)", "rev-vdW-DF2": -2.01, "r²SCAN+rVV10": -2.14, "optB88-vdW": -2.0, "RPBE": -1.74, "range": "0.40 eV, 20% of their mean size (0.14 eV without RPBE)", "signs": "agree"}, "in_rev-vdW-DF2": {"bonded": "P to 4 Al", "bonds_to_the_slab_Å": {"P1–Al(s)": [2.48, 2.48, 2.48, 2.48]}, "bader_charge_e": -1.8, "work_function_eV": {"clean": 4.22, "with_it": 4.35}, "largest_move_of_a_slab_atom_Å": 0.12, "wavenumbers_cm-1": "193 194 233", "structure_Å": "P1 0.00 0.00 1.42; Al(s) -1.99 -0.40 -0.01; Al(s) 0.39 -1.99 -0.01; Al(s) 1.99 0.40 -0.01; Al(s) -0.40 1.99 -0.01"}, "run_times": ["a search for a fragment's poses with the learned potential PET-MAD (85 atoms): 45 s on 16 vCPUs (AMD EPYC).", "relaxations with a learned potential, and not DFT (85 atoms): 7 s on one shared H100.", "rev-vdW-DF2 relaxation of a slab, 2 runs (84 to 85 atoms): 46 to 53 s each on 16 vCPUs (AMD EPYC, Intel Xeon).", "rev-vdW-DF2 single point on a slab, with a search for lower electronic states, 3 runs (84 to 85 atoms): 33 to 260 s each on 16 vCPUs (AMD EPYC, Intel Xeon).", "r²SCAN+rVV10 single point on a slab, with a search for lower electronic states, 2 runs (84 to 85 atoms): 131 to 361 s each on 16 vCPUs (AMD EPYC, Intel Xeon).", "optB88-vdW single point on a slab, with a search for lower electronic states, 2 runs (84 to 85 atoms): 44 to 48 s each on 16 vCPUs (AMD EPYC).", "RPBE single point on a slab, with a search for lower electronic states, 2 runs (84 to 85 atoms): 25 to 37 s each on 16 vCPUs (AMD EPYC).", "rev-vdW-DF2 force constants of an adsorbate by finite differences in the DFT code (85 atoms): 122 s on 16 vCPUs (Intel Xeon)."]}